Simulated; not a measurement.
{"formula": "ZrPd8Sn2", "space_group": "C2/m", "property": "optical response and colour of a metal", "method": {"name": "r²SCAN", "program": "dft", "known_error": "In our tests on 21 metals, its reflectance near 633 nm missed the measured one by 4 percentage points in the median, but by 19 to 28 in copper, TiN and AuAl₂, and in an earlier test by 38 in VN."}, "notes": ["The spectrum is that of independent particles, without local fields or spin–orbit coupling. The free electrons' damping isn't calculated, but taken as 0.1 eV. The transitions between bands are smeared by 0.1 eV, and their lifetimes, which would smooth peaks and dips, are left out.", "A reflectance is a flat surface's at normal incidence, and the colour is that of its mirror reflection in daylight. They and ε are means over polarisations. The film is free-standing and has that mean ε, and the sunlight is AM1.5G. The sphere is far smaller than the wavelength, and a value for a range is a mean over photon energy. The dip is the lowest clear local minimum from 390 to 750 nm, and its place is only rough.", "The lowest plasmon is taken as the first energy at which ε₁ rises through zero with an ε₂ under 2, or under 5 if that zero is sharp."], "values": {"unscreened_plasma_energy_of_free_electrons_eV": 3.28, "least_unscreened_plasma_energy_over_polarisations_eV": 2.88, "polarisation_of_plasmon_and_onset": "in the direction in which the crystal conducts best", "lowest_plasmon_eV": null, "interband_onset_eV": null, "reflectance_percent": {"450 nm": 54, "550 nm": 56, "633 nm": 54, "650 nm": 54}, "permittivity_at_633_nm": {"ε1": 2.5, "ε2": 23}, "dip_in_reflectance": {"wavelength_nm": 740, "reflectance_percent": 52}, "interband_ε2": {"0.5 eV": 94, "0.75 eV": 62, "1 eV": 40, "1.25 eV": 24, "1.5 eV": 20, "2 eV": 23, "3 eV": 15, "5 eV": 7.1}, "colour_CIELAB": {"L*": 79, "a*": -2, "b*": 2, "C*": 2}, "sunlight_absorbed_by_an_opaque_piece_percent": 41, "daylight_through_a_10_nm_film_percent": 20, "width_of_hyperbolic_range_eV": 0.0, "absorption_of_a_small_sphere_in_water_um2_per_um3": {"400 to 700 nm": 14, "700 to 1350 nm": 5.7}, "mean_interband_ε2_from_800_to_2500_nm": 44}, "structure": {"cell": {"a": 14.43, "b": 4.102, "c": 6.538, "beta": 110.81}, "sites": [["Zr", "2a", 0, 0, 0], ["Pd", "4i", 0.0963, 0, 0.4523], ["Pd", "4i", 0.1757, 0, 0.9212], ["Pd", "4i", 0.3531, 0, 0.7949], ["Pd", "4i", 0.4642, 0, 0.2652], ["Sn", "4i", 0.2915, 0, 0.3374]], "relaxed_in": "r²SCAN", "starting_structure": "a calculated one from the Alexandria database"}, "ground_state": {"method": "r²SCAN", "program": "dft", "energy_above_hull_meV_per_atom": 68, "magnetic_order": "none"}, "notes_on_the_results": {"notes": ["The free electrons' plasma energy is 3.28 eV (3.6 along b, 3.3 nearly perpendicular to the ab plane and 2.9 at 5° from a). The plasmon is given for light polarised in the direction in which the crystal conducts best. That polarisation's ε₁ first rises through zero at 1.50 eV, but with an ε₂ of 18 that is too damped to count as a plasmon. That polarisation has no plasmon up to 24 eV.", "For light polarised in the direction in which the crystal conducts best, the ε₂ of the transitions between bands is already over 1 at 0.3 eV, the lowest energy that is looked at, so no onset is given.", "At 633 nm, by axis, ε is −2.5 + 24i nearly perpendicular to the bc plane, 4.5 + 23i along b and 5.4 + 23i at 4° from c. Depending on the polarisation, the reflectance runs from 53 to 57%, a contrast of 4 points.", "The absorption of a small sphere of it in water has no strong, clear peak between 0.5 and 5 eV, but rises to 72 μm² per μm³ by 5 eV. The sphere's plasmon needs ε₁ near −3.5 and a small ε₂.", "From 1.49 eV to 2.95 eV, ε₁ is negative for one polarisation and positive for another, and that is the widest of several such stretches. But to count as hyperbolic it has to be larger in size than ε₂ in both, and no such range is 0.05 eV wide. Within that stretch it comes nearest at 2.16 eV, where ε is −5.6 + 25i at 51° from a and 4.1 + 19i at 30° from c."]}, "run_times": {"this_property": ["r²SCAN single point with independent-particle optics (11 atoms, 384 k-points, 194 bands, k·p interpolation between the k-points): 1.9 min on 16 vCPUs (Intel Xeon)."]}}